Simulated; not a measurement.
{"formula": "DyNi4Au", "space_group": "F-43m", "property": "magnetic moments under pressure", "method": {"name": "r²SCAN, from cells of slightly less and more volume with the shape and atoms relaxed, at 0 K", "program": "our DFT code", "known_error": "In our tests of r²SCAN on three strongly magnetic metals, the net moment's fall with pressure was within 12% of the measured one in two of them, but three times too small in YFe₂, and in 29 crystals whose d ln m/d ln V was 1 or more, another meta-GGA found no magnetic order in half, and typically differed by a factor of two in the rest; none of those tests used our PAW files with 4f in the core."}, "notes": ["The values leave out spin–orbit coupling.", "The remaining notes are on the crystal's structure and ground state.", "Dy is calculated as trivalent, with its 4f electrons held in the core, so their moment and levels are left out. Its PAW file is pslibrary's, regenerated with an added f projector that was set by agreement with VASP.", "The ground state's values with spin–orbit coupling are our DFT code's without it, plus the changes that VASP finds in r²SCAN, since our DFT code can't add it with our PAW files that hold 4f electrons in the core."], "caution": "The crystal's structure or ground state is in some doubt; see the notes after the results.", "values": {"log_moment_slope_with_log_volume": 1.85, "hydrostatic_bulk_modulus_GPa": 162}, "structure": {"cell": {"a": 6.908}, "sites": [["Dy", "4a", 0, 0, 0], ["Ni", "16e", 0.6241, 0.6241, 0.6241], ["Au", "4c", 0.25, 0.25, 0.25]], "relaxed_in": "r²SCAN", "starting_structure": "a calculated one from the Materials Project"}, "ground_state": {"method": "r²SCAN", "program": "our DFT code", "energy_above_hull_meV_per_atom": 22, "magnetic_order_without_4f_moments": "ferromagnetic"}, "notes_on_the_results": {"notes": ["With 2% less and more volume (steps of 0.02 in ln V), and the shape and atoms relaxed, in the same magnetic order, the pressure changes by +3.39 and −3.09 GPa, which is a bulk modulus of 162 GPa.", "The integral of the spin density's size, which is 0.33 μB per atom, changes by −4.14% when squeezed and by +3.28% when stretched, so d ln m/d ln V is 1.85. The net moment changes by −0.047 and +0.033 μB per formula unit.", "The remaining notes are on the crystal's structure and ground state.", "DFT often gives a metal weak moments, outside its 4f shells, that the real one lacks, so this one's may not be real."]}, "run_times": {"this_property": ["Our DFT code, r²SCAN relaxation in a fixed cell, 3 runs (6 atoms, 10×10×10 k-mesh, spin-polarised, 3 steps): 14 to 16 s each on 16 vCPUs (AMD EPYC), summing to 44 s."]}}